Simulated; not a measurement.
{"formula": "V3Rh3Ir2", "space_group": "Immm", "property": "magnetic ground state among collinear orders", "method": {"name": "r²SCAN", "program": "dft", "known_error": "On metals of V to Ni other than oxides and halides in our tests, it told rightly whether a magnet has a net moment or is an antiferromagnet in 82 of 96, made strong magnets' net moments 14% too large on average, and gave moments to 13 of 22 that have no magnetic order. Its competing phases and elements may have used any of our builds. Put on one zero, their energies agreed within 0.13 meV per atom in nine of ten, but about one magnetic run in fifty ended in another state."}, "notes": ["The moments are spins alone, and a site's is that within a sphere whose radius is about 0.4 of its atom's shortest bond.", "A label such as V1 counts that element's sites, in the structure's order.", "The values with spin–orbit coupling rest on a further run, with no atom moved and the spins started along c. All the others leave it out.", "The polarisation is averaged over about 0.1 eV.", "Moments that are too large can reverse the polarisation's sign, as they do in iron.", "In our tests r²SCAN made most magnetic metals' net moments too large, a few by over half. A weak moment can be several times too large, and even a large one may not be real."], "caution": "Some of these results are doubtful; see the notes after them.", "structure": {"cell": {"a": 3.68, "b": 3.893, "c": 15.357}, "sites": [["V", "2a", 0, 0, 0], ["V", "4j", 0.5, 0, 0.3669], ["Rh", "2c", 0.5, 0.5, 0], ["Rh", "4j", 0.5, 0, 0.1212], ["Ir", "4i", 0, 0, 0.2541]], "relaxed_in": "r²SCAN", "starting_structure": "a calculated one from the Alexandria database"}, "values": {"magnetic_order": "ferromagnetic", "kind_of_order_is_decided_in_this_method": false, "net_moment_μB_per_formula_unit": 1.81, "magnetisation_T": 0.19, "site_moments_μB": {"V1": 1.04, "V2": 0.37, "Rh2": -0.04, "Ir": -0.06}, "spin_polarisation_at_fermi_level_percent": 11, "with_spin_orbit": {"sizes_of_spin_moments_μB": {"V": {"from": 0.37, "to": 1.03}}, "net_spin_moment_μB_per_formula_unit": 1.83}, "without_it_on_the_same_k_points": {"sizes_of_spin_moments_μB": {"V": {"from": 0.38, "to": 1.04}}, "net_spin_moment_μB_per_formula_unit": 1.85}, "list_of_orders": [{"order": "parallel spins", "energy_meV_per_magnetic_atom": 0}, {"order": "spins opposed in all of the V1–V1 pairs at 3.68 Å and all at 3.90 Å (1.1 μB on only 1/3 of the V)", "energy_meV_per_magnetic_atom": 2.6}, {"order": "spins opposed in all of the V1–V1 pairs at 3.68 Å, none at 3.90 Å and half of the V2–V2 pairs at 4.48 Å", "energy_meV_per_magnetic_atom": 4.2}]}, "ground_state": {"method": "r²SCAN", "program": "dft", "energy_above_hull_meV_per_atom": 87}, "notes_on_the_results": {"notes": ["By their coarse meshes of k-points, the list's energies can be several meV off.", "The magnetic order is undecided, since the lowest states are too close to rank with confidence. One of them has opposed spins and no net moment, and the values are for another.", "This is the lowest state found from 12 collinear starts. The list's distances and energies, per magnetic atom, are from rougher runs with fewer k-points, on the structure relaxed from parallel spins. With the two compared states relaxed and with the full k-points, the best other state lies 0.9 meV per magnetic atom higher. The list leaves out further states, from +6.4 up. The atoms that count as magnetic here are 1/3 of the V."]}}